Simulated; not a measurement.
{"formula": "InIr2O6", "space_group": "P2_1/m", "property": "effective masses", "method": {"name": "r²SCAN without spin–orbit coupling or phonons, as the bare bands' conductivity masses, averaged over each edge's carriers at 300 K", "program": "The DFT code and BoltzTraP2 26.3.1", "known_error": "We have no test on magnets or on bands as narrow as its electrons' and holes', whose masses depend strongly on the functional, and whose real carriers often hop as small polarons."}, "notes": ["A carrier's mass is the harmonic mean over directions.", "The distance to the next band is the least at one k-point, among the states within 0.1 eV of the edge.", "Spin–orbit coupling on its heavy atoms can change the masses markedly.", "The moments are held in their order, which a real crystal may have lost at 300 K. Another order, even of nearly the same energy, can halve or double a heavy mass.", "The remaining notes are on the crystal's structure and ground state.", "The ground state's band edges weren't searched for again with spin–orbit coupling, so its gap with that may be too wide. The ground state's two gaps alone don't show whether spin–orbit coupling has inverted the bands.", "The gap of an oxide of Zn, Cd, In or tetravalent Sn in r²SCAN is often half the real one.", "r²SCAN can choose the wrong magnetic order, or give one to a crystal that really has none."], "caution": "Some of these results are doubtful; see the notes after them.", "structure": {"cell": {"a": 4.738, "b": 8.922, "c": 4.893, "beta": 90.66}, "sites": [["In", "2e", 0.0108, 0.25, 0.2085], ["Ir", "4f", 0.4977, 0.0781, 0.7201], ["O", "2e", 0.2744, 0.25, 0.5684], ["O", "2e", 0.7132, 0.25, 0.8717], ["O", "4f", 0.2382, 0.5794, 0.5864], ["O", "4f", 0.2855, 0.077, 0.0597]], "relaxed_in": "r²SCAN", "starting_structure": "a calculated one from the Alexandria database"}, "values": {"electron_mass_mₑ": 3.3, "electron_masses_by_direction_mₑ": {"at 5° from the normal to the ab plane": 1.7, "along b": 4.1, "at 5° from a": 16}, "electron_density_of_states_mass_mₑ": 6.5, "effective_density_of_conduction_states_at_300_K_per_cm3": 4.1e+20, "distance_to_the_next_conduction_band_of_its_spin_eV": 0.0, "hole_mass_mₑ": 3.2, "hole_masses_by_direction_mₑ": {"at 9° from [10−1]": 2.3, "along b": 3.9, "at 11° from [101]": 4.2}, "hole_density_of_states_mass_mₑ": 3.8, "effective_density_of_valence_states_at_300_K_per_cm3": 1.9e+20, "distance_to_the_next_valence_band_of_its_spin_eV": 0.0}, "ground_state": {"method": "r²SCAN", "program": "dft", "energy_above_hull_meV_per_atom": 88, "magnetic_order": "antiferromagnetic"}, "notes_on_the_results": {"notes": ["The gap of these bands, 0.11 eV, is well under HSE06's, 0.63, but HSE06 can overstate the gaps of such compounds, so either may be the nearer.", "The real crystal may be a metal, without these band edges.", "The magnetic cell is twice as large as the crystal's primitive cell. That folds the bands, so the next band can be the same one, brought from another wavevector.", "The remaining notes are on the crystal's structure and ground state.", "The crystal's relaxation began in space group P-31m with 9 atoms in the primitive cell, and didn't keep that symmetry.", "The pattern of the opposed spins is in doubt, since the order that was lowest in rougher runs seems to lack a change of structure by which the ground state gained.", "Against the structure on which the magnetic orders were first compared, the lowest one's relaxation strains the crystal by up to 2.8% and shifts atoms by up to 0.21 Å."]}, "run_times": {"this_property": ["r²SCAN single point with band energies, 5 runs (36 atoms, 96 k-points, spin-polarised): from 50 s (bands at 48 k-points) to 2.4 min (bands at 320 k-points) on 16 vCPUs (AMD EPYC), summing to 8.9 min.", "BoltzTraP2, band interpolation and Boltzmann transport (36 atoms, 20 bands, 550 irreducible k-points): 8 s on 4 vCPUs (AMD EPYC).", "Together these used 2.4 vCPU-hours."]}}